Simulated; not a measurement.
{"formula": "Ba2MnS3", "space_group": "Pnma", "property": "Raman spectrum", "method": {"name": "harmonic modes at Γ, from force constants by displacements in r²SCAN+rVV10", "program": "The DFT code, with our own scripts for the modes and their symmetries", "known_error": "In our tests on 11 magnets with a gap, ten of them with a U, half of 62 measured Raman lines were met within 1.2%, and nine in ten within 3.8%."}, "notes": ["Only a few kinds of bond are examined in naming a mode's motion, so it may also stretch others.", "At third order the DFT code takes a magnet only in a GGA without a U, whose gap is usually far too narrow, and the response may then be several times too large.", "The magnetic order has less symmetry than the atoms, and the modes are averaged over its domains, so any splitting that it causes is left out.", "Scattering by magnons is left out.", "The remaining notes are on the crystal's structure and ground state.", "Without a U, the gap in r²SCAN+rVV10 of a compound with moments on an open d shell can be several times too narrow.", "r²SCAN+rVV10 can choose the wrong magnetic order, or give one to a crystal that really has none."], "structure": {"cell": {"a": 8.795, "b": 4.295, "c": 17.057}, "sites": [["Ba", "4c", 0.0814, 0.25, 0.2131], ["Ba", "4c", 0.2417, 0.25, 0.9557], ["Mn", "4c", 0.1267, 0.25, 0.6326], ["S", "4c", -0.0053, 0.25, 0.3989], ["S", "4c", 0.1808, 0.25, 0.7709], ["S", "4c", 0.372, 0.25, 0.5723]], "relaxed_in": "r²SCAN+rVV10", "starting_structure": "a measured one from the Crystallography Open Database"}, "values": {"lines_allowed_by_symmetry": 36, "strongest_line_cm-1": null, "strongest_line_percent_of_area": null, "strongest_line_efficiency_1e-9_per_cm_per_sr": null, "total_efficiency_1e-9_per_cm_per_sr": null, "lines": [{"frequency_cm-1": 40, "symmetry": "Ag", "kinetic_energy_and_motion": "Ba 75%, S 17%"}, {"frequency_cm-1": 46, "symmetry": "B1g", "kinetic_energy_and_motion": "Ba 67%, S 21%"}, {"frequency_cm-1": 65, "symmetry": "B3g", "kinetic_energy_and_motion": "Ba 92%"}, {"frequency_cm-1": 67, "symmetry": "B1g", "kinetic_energy_and_motion": "Ba 94%"}, {"frequency_cm-1": 67, "symmetry": "B2g", "kinetic_energy_and_motion": "Ba 76%, S 15%"}, {"frequency_cm-1": 71, "symmetry": "Ag", "kinetic_energy_and_motion": "Ba 91%"}, {"frequency_cm-1": 75, "symmetry": "Ag", "kinetic_energy_and_motion": "Ba 76%"}, {"frequency_cm-1": 78, "symmetry": "B2g", "kinetic_energy_and_motion": "Ba 89%"}, {"frequency_cm-1": 87, "symmetry": "B2g", "kinetic_energy_and_motion": "Ba 75%"}, {"frequency_cm-1": 90, "symmetry": "B3g", "kinetic_energy_and_motion": "Ba 93%"}, {"frequency_cm-1": 94, "symmetry": "Ag", "kinetic_energy_and_motion": "Ba 65%, Mn 24%"}, {"frequency_cm-1": 105, "symmetry": "B3g", "kinetic_energy_and_motion": "Mn 66%, S 27%"}, {"frequency_cm-1": 113, "symmetry": "B1g", "kinetic_energy_and_motion": "Mn 59%, S 22%, Ba 19%"}, {"frequency_cm-1": 114, "symmetry": "B2g", "kinetic_energy_and_motion": "Ba 68%, Mn 22%"}, {"frequency_cm-1": 118, "symmetry": "B2g", "kinetic_energy_and_motion": "Mn 39%, S 37%, Ba 24%"}, {"frequency_cm-1": 121, "symmetry": "Ag", "kinetic_energy_and_motion": "S 37%, Mn 35%, Ba 28%"}, {"frequency_cm-1": 127, "symmetry": "Ag", "kinetic_energy_and_motion": "Ba 44%, S 30%, Mn 26%"}, {"frequency_cm-1": 134, "symmetry": "B2g", "kinetic_energy_and_motion": "Ba 49%, Mn 32%, S 19%"}, {"frequency_cm-1": 174, "symmetry": "B2g", "kinetic_energy_and_motion": "S 90%"}, {"frequency_cm-1": 177, "symmetry": "B1g", "kinetic_energy_and_motion": "S 88%"}, {"frequency_cm-1": 182, "symmetry": "B3g", "kinetic_energy_and_motion": "S 99%"}, {"frequency_cm-1": 183, "symmetry": "Ag", "kinetic_energy_and_motion": "S 88%"}, {"frequency_cm-1": 188, "symmetry": "B3g", "kinetic_energy_and_motion": "S 91%"}, {"frequency_cm-1": 189, "symmetry": "B1g", "kinetic_energy_and_motion": "S 89%"}, {"frequency_cm-1": 198, "symmetry": "Ag", "kinetic_energy_and_motion": "S 86%"}, {"frequency_cm-1": 204, "symmetry": "Ag", "kinetic_energy_and_motion": "S 88%"}, {"frequency_cm-1": 205, "symmetry": "B2g", "kinetic_energy_and_motion": "S 84%"}, {"frequency_cm-1": 220, "symmetry": "B2g", "kinetic_energy_and_motion": "S 90%"}, {"frequency_cm-1": 234, "symmetry": "Ag", "kinetic_energy_and_motion": "S 79%, Mn 20%"}, {"frequency_cm-1": 250, "symmetry": "B2g", "kinetic_energy_and_motion": "S 90%"}, {"frequency_cm-1": 265, "symmetry": "B1g", "kinetic_energy_and_motion": "S 74%, Mn 25%; stretches Mn–S"}, {"frequency_cm-1": 265, "symmetry": "B3g", "kinetic_energy_and_motion": "S 74%, Mn 25%; stretches Mn–S"}, {"frequency_cm-1": 279, "symmetry": "Ag", "kinetic_energy_and_motion": "S 71%, Mn 29%; stretches Mn–S"}, {"frequency_cm-1": 302, "symmetry": "B2g", "kinetic_energy_and_motion": "S 75%, Mn 24%; stretches Mn–S"}, {"frequency_cm-1": 305, "symmetry": "Ag", "kinetic_energy_and_motion": "S 76%, Mn 23%; stretches Mn–S"}, {"frequency_cm-1": 321, "symmetry": "B2g", "kinetic_energy_and_motion": "S 74%, Mn 23%; stretches Mn–S"}], "optical_modes_by_where_symmetry_allows_them": {"Raman": "12Ag + 6B1g + 12B2g + 6B3g", "infrared": "11B1u + 5B2u + 11B3u", "neither Raman nor infrared": "6Au"}}, "ground_state": {"method": "r²SCAN+rVV10", "program": "dft", "energy_above_hull_meV_per_atom": 0, "magnetic_order": "antiferromagnetic"}, "notes_on_the_results": {"notes": ["The run for the Raman lines' strengths gave no result.", "A separate calculation of its harmonic spectrum, by frozen waves, found no imaginary mode at its own wavevectors."]}, "run_times": {"this_property": ["r²SCAN+rVV10 finite-difference Γ-point phonons with their ground state (48 atoms, 18 k-points, spin-polarised): 3.3 h on 16 vCPUs (AMD EPYC).", "PBEsol single point (48 atoms, 8 k-points, spin-polarised): 32 s on 4 vCPUs (Intel Xeon 6975P-C).", "PBEsol DFPT Raman tensors and χ⁽²⁾ with their ground state, stopped by an error (48 atoms, 18 k-points, spin-polarised): 61 min on 16 vCPUs (Intel Xeon).", "Together these used 68 vCPU-hours."]}}